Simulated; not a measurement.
{"step": "SiI2CH3* → CH3* + SiI2*", "face": "hexagonal MoSi₂(10-11)", "about": "Part of a network of reactions for the thermal atomic layer deposition of MoSi2 on itself. The slab was cut from the crystal at rev-vdW-DF2's lattice (a = 4.612, c = 6.600 Å), and is 6.8 Å thick, with its lowest 45% of atoms held and Si outermost. In rev-vdW-DF2 it had the lowest surface energy, by only 0.7%, of 24 endings of 6 low-index faces that aren't polar, each in its smallest cell, at chemical potentials midway between those of the film's equilibria with its two neighbouring solids. In rev-vdW-DF2's tests of this slab with Cl, CO and an adatom, a finer k-mesh than the energies' moved an energy of adsorption by up to 0.02 eV (1.5%), a wider cell (where the site was the same) by 0.02 eV (1.3%), and more held layers by 0.03 eV (2.0%), where the percentages are of those energies' mean size. The solid MoSi2 of a cycle's reactions is the usual form, against which this one's static energy is +0.028 eV an atom in rev-vdW-DF2. The film is taken to be this form of the crystal, though it may grow in another, or be amorphous.", "method": "Plane-wave PAW DFT in our DFT code. rev-vdW-DF2 made the structures and vibrations, from starts that learned potentials proposed, and r²SCAN+rVV10, optB88-vdW and RPBE are single points on those structures. optB88-vdW is close kin to rev-vdW-DF2, so their agreement shows little, and RPBE has no dispersion, so it binds large fragments too weakly. A star marks what is adsorbed. Each fragment is alone in its cell on a clean face, where a film that grows is crowded and rough. Energies are electronic, with no zero-point energy unless they say so. The slab is Mo18Si42, with its lowest 27 atoms held, in a cell of 1.07 nm² by 25 Å, with a dipole correction. Its k-mesh is 2×2 shifted for structures and 3×3 for energies, which are extrapolated from a Gaussian smearing of 0.2 eV. Each energy had a search for lower electronic states. rev-vdW-DF2's also tested for a magnet, and the other methods have spin only where it found one. Wavenumbers are with the slab held still, so by the reduced mass the stretch of a bond to one of its atoms is too low, by up to about half where that atom is much the lighter. Reactants and products are each at their lowest found, and apart, from runs that aren't among those timed here. Atoms count as bonded within 1.22 times the sum of their covalent radii plus 0.1 Å, and hollows of different stacking aren't told apart.", "search": "The learned potential PET-MAD began 18 scans and 40 guesses with the bonds half made, and refined the lowest, which it also tried at 24 other places. Another learned potential climbed from 32 copies of the lowest tops. DFT tried 2 of the lowest paths, and a lower one may exist. Moves between sites and conformers are taken to be faster than the step. One calculator jumped between all these structures, which is the likely cause of any warning on its trajectory's energy.", "known_errors": ["Against 15 barriers of small molecules on Ru, Rh, Ir and NiAl, derived from measurements (three are those of functionals that match molecular beams, one of them RPBE), the mean absolute error was 0.41 eV (46% of the mean size) in rev-vdW-DF2, 0.50 (55%) in r²SCAN+rVV10, 0.35 (39%) in optB88-vdW and 0.16 (18%) in RPBE. On average rev-vdW-DF2 put the 7 from the gas 0.56 eV (77%) too low, the 5 splittings on the surface 0.29 eV (31%) too low and the 3 recombinations 0.28 eV (22%) too high. In rev-vdW-DF2, 29 differences between them of over 0.2 eV (0.87 on average) were 58% off, and 86% had the right sign. So rev-vdW-DF2 missed our pass mark (0.2 eV and 25%, with differences under 50% off and 85% right in sign). RPBE met it. Trends between faces are barely tested. No measured case had a halogen, a precursor or a large ligand, or was on Mo or a silicide.", "A random 162 steps were searched again on PET-MAD alone, about three times as hard and from another seed. In rev-vdW-DF2 its top was over 0.1 eV lower (about 14% of a typical barrier) in 24, and that much higher in 11. Only 10 of the lower ones were converged saddles that lead to the products, and those were at most 0.5 eV lower.", "As a test of the program alone, VASP made r²SCAN+rVV10 single points on the same structures for 1099 steps of smaller fragments without spin. Its barriers differed from our DFT code's by a mean 0.004 eV (0.6% of their mean size), and by at most 0.03."], "outcome": "The top is a saddle that was converged on DFT's forces, with a negative curvature along its mode. DFT relaxations from its two sides gave the structures before and after it. Those could stop at 0.05 eV/Å, so either may be a shelf and no true minimum.", "top_above_the_reactants_eV": {"rev-vdW-DF2": 1.77, "r²SCAN+rVV10": 1.86, "optB88-vdW": 1.82, "RPBE": 1.57, "range": "0.29 eV, 17% of their mean size (0.09 eV without RPBE)"}, "reaction_energy_eV": {"rev-vdW-DF2": -0.38, "r²SCAN+rVV10": -0.4, "optB88-vdW": -0.33, "RPBE": -0.44, "range": "0.11 eV, 28% of their mean size (0.07 eV without RPBE)", "signs": "agree"}, "rates": {"about": "By transition-state theory, at kT/h over the highest in free energy of the top and the two sides, with no tunnelling, diffusion or count of equivalent paths. Where two fragments meet, a constant is per site, and is to be multiplied by both coverages. The adsorbate's atoms vibrate harmonically on a rigid slab, with imaginary modes and those under 50 cm⁻¹ raised to that, which understates the entropy of what is loosely bound.", "°C": [200, 300, 400], "forward": {"rev-vdW-DF2_zero_point_change_to_the_top_eV": -0.07, "rev-vdW-DF2_prefactor_over_the_top_at_300_°C_per_s": "1.4e+13", "log10_rate_constant_per_s": {"rev-vdW-DF2": [-5.0, -1.8, 0.5], "r²SCAN+rVV10": [-6.0, -2.6, -0.2], "optB88-vdW": [-5.6, -2.3, 0.1], "RPBE": [-2.8, 0.0, 2.0], "range": [3.2, 2.6, 2.2], "range_without_RPBE": [1.0, 0.8, 0.7]}}, "backward": {"rev-vdW-DF2_zero_point_change_to_the_top_eV": -0.06, "rev-vdW-DF2_prefactor_over_the_top_at_300_°C_per_s": "1.1e+13", "log10_rate_constant_per_s": {"rev-vdW-DF2": [-9.3, -5.4, -2.6], "r²SCAN+rVV10": [-10.4, -6.3, -3.4], "optB88-vdW": [-9.3, -5.4, -2.6], "RPBE": [-7.8, -4.1, -1.5], "range": [2.6, 2.2, 1.9], "range_without_RPBE": [1.1, 0.9, 0.8]}}}, "in_rev-vdW-DF2": {"apart": {"SiI2CH3*": "Si to 1 Si; I to 1 Mo and 1 Si", "CH3*": "C to 1 Si", "SiI2*": "I to 1 Si; Si to 1 Mo and 1 Si"}, "along_the_path": {"before": {"eV_against_the_top_on_the_structures_mesh": -1.49, "parting_C1–Si5_Å": 1.88, "bonded": "Si to 1 Si"}, "top": {"eV_against_the_top_on_the_structures_mesh": 0.0, "parting_C1–Si5_Å": 2.19, "bonded": "C to 1 Si; Si to 2 Si"}, "after": {"eV_against_the_top_on_the_structures_mesh": -0.96, "parting_C1–Si5_Å": 3.22, "bonded": "C to 1 Si; Si to 2 Si"}}, "at_the_top": {"bonds_to_the_slab_Å": {"C1–Si(s)": [2.12], "Si5–Si(s)": [2.38, 2.59]}, "own_bonds_Å": {"C1–H2": 1.1, "C1–H3": 1.11, "C1–H4": 1.11, "C1–Si5": 2.19, "Si5–I6": 2.49, "Si5–I7": 2.5}, "bader_charge_e": -0.42, "bader_charges_e": {"C1": -0.8, "H2": 0.07, "H3": 0.09, "H4": 0.06, "Si5": 0.97, "I6": -0.41, "I7": -0.41}, "work_function_eV": {"clean": 5.07, "with_it": 4.64}, "largest_move_of_a_slab_atom_Å": 0.46, "wavenumbers_cm-1": "212i 14 23 35 46 53 66 96 194 211 344 354 367 544 688 1197 1334 1341 2813 2881 2999", "structure_Å": "C1 0.00 0.00 1.91; H2 -0.76 -0.80 1.91; H3 0.04 0.37 2.95; H4 1.03 -0.40 1.79; Si5 -0.65 2.09 1.75; I6 1.11 3.22 3.11; I7 -2.74 1.80 3.08; Si(s) -0.01 0.46 -0.16; Si(s) -1.02 2.73 -0.51"}}, "doubts": ["Some of these results are doubtful; see the notes after them."], "notes_on_the_results": {"doubts": ["SiI2CH3* moves an atom of the slab by 1.09 Å, so it doesn't simply lie on the face as that was cut.", "SiI2* moves an atom of the slab by 0.87 Å, so it doesn't simply lie on the face as that was cut."]}, "run_times": ["a search for a fragment's poses with the learned potential PET-MAD (67 atoms): 299 s on 16 vCPUs (AMD EPYC).", "a search for a step's saddles with the learned potential PET-MAD (67 atoms): 1,089 s on 16 vCPUs (Intel Xeon).", "rev-vdW-DF2 search for a saddle and its ends in our DFT code, with the learned potential PET-MAD choosing the steps, 2 runs (67 atoms): 403 to 766 s each on 16 vCPUs (AMD EPYC, Intel Xeon).", "rev-vdW-DF2 relaxation of a slab in our DFT code (60 atoms): 35 s on 16 vCPUs (Intel Xeon).", "rev-vdW-DF2 single point on a slab in our DFT code, with a search for lower electronic states, 3 runs (60 to 67 atoms): 21 to 212 s each on 16 vCPUs (AMD EPYC, Intel Xeon).", "r²SCAN+rVV10 single point on a slab in our DFT code, with a search for lower electronic states, 2 runs (60 to 67 atoms): 94 to 236 s each on 16 vCPUs (Intel Xeon).", "optB88-vdW single point on a slab in our DFT code, with a search for lower electronic states, 2 runs (60 to 67 atoms): 38 s each on 16 vCPUs (Intel Xeon).", "RPBE single point on a slab in our DFT code, with a search for lower electronic states, 2 runs (60 to 67 atoms): 33 to 53 s each on 16 vCPUs (AMD EPYC, Intel Xeon).", "searches for saddles and their ends with a learned potential, and not DFT (67 atoms): 27 s on one shared H100.", "rev-vdW-DF2 force constants of an adsorbate by finite differences in our DFT code, 2 runs (67 atoms): 327 to 479 s each on 16 vCPUs (Intel Xeon)."]}